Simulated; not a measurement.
{"formula": "HgSe", "space_group": "P3_221", "property": "dielectric response", "method": {"name": "r²SCAN perturbation theory for the field, and r²SCAN+rVV10 finite displacements for the vibrations, at 0 K", "program": "dft", "known_error": "In our tests against measurements, in r²SCAN, electronic permittivities of main-group and closed-shell compounds were typically 4% too high (65 crystals), and static ones from 20 to 40 were 16% off (20, mostly measured at room temperature)."}, "notes": ["In our tests on crystals that have gaps under 1.5 eV and no Pb or Bi, the electronic permittivity was up to 40% off.", "The indices and the reflectance, at normal incidence, hold well below the gap and above the vibrations, and the polarisability is by Clausius and Mossotti's relation. A single permittivity is a mean over directions, and the single index and the reflectance follow from the mean electronic permittivity. The principal indices are listed lowest first, and the birefringence is their spread.", "Tensors have x along a and y in the plane of a and b, and a Born tensor is that of the atom at its site's listed position, with a row for each direction of the field.", "The listed frequencies are harmonic, at Γ and transverse, with each degenerate set given once. Stability away from Γ wasn't calculated.", "The static permittivity is for a cell that keeps its shape, so it leaves out any part from a piezoelectric strain.", "The values leave out spin–orbit coupling.", "The remaining notes are on the crystal's structure and ground state.", "Without spin–orbit coupling, a narrow gap in r²SCAN+rVV10 of a compound of Sb, Te, Hg or Tl can be too wide as well as too narrow."], "values": {"static_permittivity": 23.0, "electronic_permittivity": 10.1, "ionic_permittivity": 12.9, "refractive_index": 3.18, "principal_refractive_indices": [3.048, 3.048, 3.43], "birefringence": 0.382, "reflectance_below_the_gap": 0.272, "electronic_polarisability_Å3_per_formula_unit": 9.38, "static_permittivity_tensor": [[20.2, 0, 0], [0, 20.2, 0], [0, 0, 28.7]], "electronic_permittivity_tensor": [[9.29, 0, 0], [0, 9.29, 0], [0, 0, 11.8]], "born_charges_e": [{"site": "Hg", "mean": 2.25, "tensor": [[1.68, 0, 0], [0, 2.6, 0.16], [0, -0.48, 2.47]]}, {"site": "Se", "mean": -2.25, "tensor": [[-1.71, 0, 0], [0, -2.57, 0.29], [0, 0.43, -2.47]]}], "infrared_active_frequencies_cm-1": [30, 39, 71, 75, 78, 170, 216, 221], "permittivity_that_each_adds": [2.5, 0.72, 4.08, 2.8, 2.0, 0.14, 0.34, 0.34], "other_optical_frequencies_cm-1": [38, 149], "highest_polar_longitudinal_frequency_cm-1": 231}, "measured": ["Measured on HgSe (F-43m): electronic permittivity 12.2.", "Measured on HgSe (cubic, F-43m): electronic permittivity 11.", "Measured on HgSe (F-43m): electronic permittivity 12.", "Measured on HgSe (F-43m): highest zone-centre phonon 133 cm⁻¹ (90 K, Raman scattering).", "Measured on HgSe (F-43m): refractive index 3.46 (at 589 nm).", "Measured on HgSe (zincblende, F-43m): static permittivity 25 (298 K).", "Measured on HgSe (F-43m): static permittivity 25.6 (reflectivity).", "Measured on HgSe (F-43m): static permittivity 25.6.", "Measured on HgSe (zinc blende, F-43m): zone-centre LO phonon 174 cm⁻¹ (298 K, resonance Raman scattering).", "Measured on HgSe (F-43m): zone-centre LO phonon 180 cm⁻¹."], "structure": {"cell": {"a": 4.298, "c": 9.795}, "sites": [["Hg", "3a", 0.304, 0, "2/3"], ["Se", "3b", 0.4857, 0, "1/6"]], "relaxed_in": "r²SCAN+rVV10", "starting_structure": "a calculated one from the Materials Project"}, "ground_state": {"method": "r²SCAN+rVV10", "program": "dft", "energy_above_hull_meV_per_atom": 0, "magnetic_order": "none"}, "notes_on_the_results": {"notes": ["Of the 12.9 that the ions add to the mean permittivity, 4.08 comes from the vibration at 71 cm⁻¹ (kinetic energy 73% Hg and 27% Se), 2.80 from that at 75 cm⁻¹ (91% Se) and 2.50 from that at 30 cm⁻¹ (83% Hg and 17% Se). The polar vibrations' mean frequency, weighted by what each adds and taken over inverse squares, is 52 cm⁻¹.", "The lowest optical vibration's kinetic energy is 83% Hg and 17% Se, and the highest one's 63% Se and 37% Hg."]}, "run_times": {"this_property": ["r²SCAN+rVV10 finite-difference Γ-point phonons with their ground state (6 atoms, 196 k-points): 70 s on 16 vCPUs (AMD EPYC).", "r²SCAN DFPT permittivity and Born charges with their ground state (6 atoms, 196 k-points, 256-point k-mesh for the field's response in a reduced basis): 2.9 min on 16 vCPUs (Intel Xeon).", "Together these used 65 vCPU-minutes."]}}